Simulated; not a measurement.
{"material": "amorphous Sr₀.₈La₀.₂O₀.₈N₀.₂ on monolayer MoS₂", "family": "amorphous insulators on monolayer channels", "design": {"channel": "MoS2", "host": "Sr", "guest": "La", "share": 0.2, "nitrogen": 0.2}, "what": "one periodic stack of amorphous Sr₀.₈La₀.₂O₀.₈N₀.₂ and monolayer MoS₂, with two interfaces", "formula": "La11Mo12Sr44H8N11O48S24", "method": "A stack is periodic, with one perfect trigonal prismatic sheet of 12 formula units between the two faces of a film of the insulator. The film was melted and quenched alone by the learned potential PET-MAD, with every mass set to 25 u, and four hydrogens on each face, which extra anions balance (two H₂O in an oxide). Restraints kept it within 21 Å, the anions apart, and each hydrogen on an anion near its face. That potential, with D3's dispersion, laid the sheet on the film and set the stack's height. Then r²SCAN+rVV10 relaxed its atoms for up to about eight steps at Γ, and r²SCAN at one other k-point lined up the sheet and the film's middle by the potentials at their atoms. The insulator's edges are medians over 6 cells of the glass alone, which PET-MAD quenched and r²SCAN relaxed. They are from PBE0 with 1/ε∞ of exact exchange, in one snapshot of PET-MAD's zero-point and 300 K vibrations. The sheet is cut from the 2H crystal, as r²SCAN+rVV10 relaxes that. Its edges are the free sheet's in HSE06, each moved as spin–orbit coupling moves r²SCAN's. The code is our DFT code, but for the crystal, the spin–orbit shifts and the glass's ε∞, which are VASP's.", "check_against_measurements": {"summary": "This method failed its check, against 20 barriers for holes by photoemission on MoS₂ and WS₂ of one or more layers. A change of insulator was 1.31 eV off (root mean square), where 0.5 was allowed and predicting no change gives 1.28. The values were 1.0 eV off, and the worst, one each of TiO₂ and ZnO, 2.5 eV. Three changes of channel on silica were 0.95 eV off, against 0.57. Six conduction edges by internal photoemission were from 0.4 eV too low to 1.4 eV too high. These figures are from before hydrogen was tethered to the anions in the melt. The channel's gap, which the barrier for electrons subtracts, is unchecked, as are the density, the permittivity and the bonds.", "properties": {}}, "caveats": ["The barriers rest on the dipoles of the film's faces, which the potential and the assumed amount of hydrogen set, and the standard errors leave that out. The potential feels no long-range field, and nothing keeps a film unpolarised. So a stack's barriers are for the film's middle, between faces whose own can differ by 2 eV. An insulator that is grown on a sheet may meet it quite differently, and its screening of the sheet's gap isn't included.", "A stack has a gap if r²SCAN gives it over 0.3 eV at its one k-point. The others are averaged in, and the mean is unsound if they are the majority.", "By our own rule, a cell is partly crystallised if its cations' strongest Bragg peak is over half a perfect crystal's. Glassy ones have 0.15 to 0.4 of it, and some lie between.", "The hybrid's gaps of these glasses can miss those of real films by about 2 eV either way. Silica's is 9.9 eV against a measured 8.9 (Afanas'ev and Stesmans, 2000).", "The quick quench leaves defects in some films, such as molecules of water, or silicon with under four anions."], "caution": "Some of these results are doubtful; see the notes after them.", "this_stack": {"electron_barrier_ev": null, "hole_barrier_ev": null, "r2scan_gap_at_one_k_point_ev": 0.038}, "mean_of_all_stacks": {"electron_barrier_ev": null, "hole_barrier_ev": null, "percent_with_a_gap": 0.0}, "partly_crystallised": false, "strongest_bragg_peak_of_the_cations": 0.376, "closest_pair_across_without_hydrogen": {"atoms": "S–N", "angstrom": 2.86}, "hydrogens_on_no_anion": 0, "oxygens_with_two_or_more_hydrogens": 0, "quench_ps": 15.3, "structure_from_learned_potential": {"lattice_angstrom": [[11.0, 0.0, 0.0], [-5.5, 9.526, 0.0], [0.0, 0.0, 27.563]], "sites_fractional": [["Mo", 0.1792, 0.6837, 0.0506], ["S", 0.8462, 0.3504, 0.9921], ["S", 0.847, 0.3525, 0.1035], ["Mo", 0.3462, 0.0165, 0.0523], ["S", 0.0138, 0.683, 0.9936], ["S", 0.0097, 0.6802, 0.1061], ["Mo", 0.1788, 0.1826, 0.0526], ["S", 0.8465, 0.8495, 0.9928], ["S", 0.8444, 0.8496, 0.1059], ["Mo", 0.3454, 0.515, 0.0503], ["S", 0.015, 0.1815, 0.9938], ["S", 0.0084, 0.1828, 0.1066], ["Mo", 0.5121, 0.8507, 0.0501], ["S", 0.1808, 0.5173, 0.9934], ["S", 0.178, 0.5152, 0.1063], ["Mo", 0.5134, 0.3496, 0.0511], ["S", 0.1813, 0.0192, 0.9963], ["S", 0.1769, 0.0132, 0.1082], ["Mo", 0.6801, 0.6832, 0.0492], ["S", 0.3452, 0.3467, 0.9951], ["S", 0.3476, 0.3514, 0.1082], ["Mo", 0.8454, 0.0154, 0.0493], ["S", 0.511, 0.6825, 0.9933], ["S", 0.5128, 0.6811, 0.1051], ["Mo", 0.6778, 0.1834, 0.0488], ["S", 0.3453, 0.8528, 0.9953], ["S", 0.3462, 0.8487, 0.108], ["Mo", 0.8457, 0.5179, 0.0488], ["S", 0.5087, 0.1823, 0.9938], ["S", 0.5152, 0.1843, 0.1075], ["Mo", 0.0115, 0.8482, 0.0503], ["S", 0.6769, 0.515, 0.9931], ["S", 0.682, 0.5189, 0.1063], ["Mo", 0.013, 0.3492, 0.049], ["S", 0.678, 0.0158, 0.9928], ["S", 0.682, 0.0213, 0.1047], ["O", 0.6514, 0.8914, 0.8762], ["O", 0.1823, 0.0992, 0.592], ["Sr", 0.816, 0.7823, 0.8672], ["Sr", 0.7376, 0.9042, 0.3106], ["N", 0.6093, 0.669, 0.3705], ["La", 0.737, 0.335, 0.5354], ["Sr", 0.6264, 0.196, 0.3139], ["O", 0.1374, 0.4074, 0.6578], ["O", 0.0138, 0.2868, 0.8734], ["O", 0.0033, 0.045, 0.3292], ["O", 0.8696, 0.404, 0.3597], ["N", 0.1482, 0.794, 0.6303], ["N", 0.4448, 0.0814, 0.68], ["La", 0.1068, 0.02, 0.5102], ["N", 0.8024, 0.526, 0.5784], ["Sr", 0.431, 0.1666, 0.4643], ["O", 0.0609, 0.5462, 0.8091], ["Sr", 0.7777, 0.6876, 0.4932], ["Sr", 0.6356, 0.867, 0.4297], ["La", 0.4442, 0.0547, 0.8685], ["Sr", 0.4624, 0.4183, 0.5458], ["O", 0.5195, 0.24, 0.5702], ["N", 0.1257, 0.7668, 0.2197], ["O", 0.1577, 0.1704, 0.2129], ["O", 0.6623, 0.21, 0.8437], ["Sr", 0.8639, 0.4247, 0.8717], ["O", 0.0845, 0.1028, 0.7017], ["O", 0.7531, 0.0567, 0.7447], ["Sr", 0.4126, 0.2462, 0.2217], ["O", 0.795, 0.9457, 0.6378], ["O", 0.9924, 0.692, 0.444], ["Sr", 0.0497, 0.9398, 0.2604], ["O", 0.194, 0.0504, 0.4199], ["La", 0.1396, 0.1372, 0.8816], ["O", 0.8561, 0.2405, 0.5846], ["O", 0.6278, 0.4152, 0.4745], ["La", 0.8803, 0.9117, 0.7448], ["N", 0.0067, 0.3991, 0.2504], ["La", 0.0144, 0.9012, 0.6398], ["O", 0.0601, 0.8344, 0.7501], ["Sr", 0.1735, 0.4903, 0.7436], ["Sr", 0.2653, 0.8418, 0.7114], ["O", 0.1898, 0.3796, 0.3777], ["Sr", 0.2345, 0.4416, 0.2204], ["O", 0.2411, 0.2846, 0.4954], ["O", 0.4954, 0.885, 0.5954], ["O", 0.6653, 0.3697, 0.2518], ["N", 0.17, 0.5586, 0.5494], ["Sr", 0.9564, 0.8494, 0.3864], ["Sr", 0.2605, 0.2752, 0.6519], ["Sr", 0.0761, 0.5235, 0.419], ["Sr", 0.0542, 0.6999, 0.5383], ["O", 0.6855, 0.7462, 0.7869], ["Sr", 0.7042, 0.6891, 0.6078], ["N", 0.3338, 0.7739, 0.8831], ["Sr", 0.9818, 0.2572, 0.3216], ["O", 0.7801, 0.8203, 0.2281], ["La", 0.3439, 0.8619, 0.2707], ["Sr", 0.9804, 0.5199, 0.6346], ["O", 0.511, 0.3566, 0.7428], ["Sr", 0.9068, 0.1938, 0.6706], ["Sr", 0.2992, 0.2114, 0.3433], ["Sr", 0.5046, 0.4257, 0.8317], ["Sr", 0.8191, 0.1078, 0.832], ["O", 0.3914, 0.7087, 0.71], ["Sr", 0.8542, 0.5803, 0.7544], ["O", 0.3945, 0.9574, 0.7931], ["Sr", 0.6239, 0.1951, 0.7531], ["Sr", 0.4939, 0.7876, 0.8029], ["Sr", 0.7038, 0.4941, 0.3901], ["O", 0.772, 0.5562, 0.8396], ["N", 0.2079, 0.7259, 0.332], ["O", 0.4742, 0.4927, 0.6329], ["La", 0.368, 0.0092, 0.5986], ["O", 0.7861, 0.6945, 0.6904], ["Sr", 0.337, 0.6284, 0.6209], ["Sr", 0.362, 0.5915, 0.3339], ["O", 0.2579, 0.9313, 0.5113], ["Sr", 0.4014, 0.5176, 0.4437], ["Sr", 0.5872, 0.931, 0.677], ["O", 0.632, 0.0339, 0.2519], ["O", 0.3386, 0.1655, 0.8381], ["O", 0.3523, 0.5259, 0.7992], ["N", 0.5587, 0.6764, 0.5185], ["O", 0.3405, 0.6952, 0.4311], ["O", 0.5803, 0.036, 0.4794], ["Sr", 0.6411, 0.5735, 0.274], ["Sr", 0.7265, 0.9826, 0.5554], ["Sr", 0.2536, 0.8556, 0.413], ["O", 0.3194, 0.374, 0.8913], ["O", 0.4232, 0.6985, 0.2501], ["Sr", 0.5372, 0.5819, 0.7227], ["Sr", 0.6125, 0.3525, 0.6551], ["La", 0.074, 0.3355, 0.5416], ["O", 0.5235, 0.2443, 0.3823], ["O", 0.7396, 0.0674, 0.3655], ["Sr", 0.7339, 0.2161, 0.4234], ["Sr", 0.1412, 0.7896, 0.8252], ["La", 0.9839, 0.5735, 0.2943], ["Sr", 0.3944, 0.7804, 0.514], ["La", 0.2176, 0.4912, 0.8699], ["O", 0.8249, 0.3811, 0.7012], ["O", 0.8838, 0.9418, 0.4602], ["N", 0.0884, 0.8968, 0.8942], ["O", 0.9705, 0.0095, 0.822], ["Sr", 0.7858, 0.2707, 0.2084], ["O", 0.9483, 0.3109, 0.4704], ["Sr", 0.0455, 0.1732, 0.424], ["Sr", 0.286, 0.1192, 0.7532], ["O", 0.3848, 0.4011, 0.2763], ["O", 0.8754, 0.7028, 0.3124], ["Sr", 0.591, 0.8541, 0.1965], ["O", 0.9323, 0.8472, 0.5577], ["O", 0.3312, 0.0666, 0.2813], ["H", 0.1386, 0.8232, 0.1888], ["H", 0.8101, 0.8022, 0.1973], ["H", 0.1076, 0.1473, 0.1826], ["H", 0.099, 0.6708, 0.2052], ["H", 0.0931, 0.8504, 0.9255], ["H", 0.4141, 0.7839, 0.9044], ["H", 0.2616, 0.7623, 0.9088], ["H", 0.6402, 0.9038, 0.9102]]}, "structure_after_r2scan": {"lattice_angstrom": [[11.0, 0.0, 0.0], [-5.5, 9.526, 0.0], [0.0, 0.0, 27.563]], "sites_fractional": [["Mo", 0.2442, 0.7035, 0.0495], ["S", 0.9056, 0.3655, 0.9929], ["S", 0.9087, 0.3674, 0.1034], ["Mo", 0.4152, 0.0444, 0.0505], ["S", 0.0772, 0.7037, 0.9933], ["S", 0.0749, 0.7023, 0.1043], ["Mo", 0.2446, 0.2039, 0.0495], ["S", 0.909, 0.8702, 0.992], ["S", 0.9089, 0.8696, 0.1074], ["Mo", 0.4012, 0.532, 0.0489], ["S", 0.0762, 0.2032, 0.9939], ["S", 0.0759, 0.2048, 0.1042], ["Mo", 0.5785, 0.8727, 0.0504], ["S", 0.2448, 0.541, 0.9907], ["S", 0.2427, 0.5393, 0.1073], ["Mo", 0.5757, 0.3674, 0.05], ["S", 0.2446, 0.0373, 0.993], ["S", 0.243, 0.0373, 0.1067], ["Mo", 0.7458, 0.7056, 0.0494], ["S", 0.4108, 0.369, 0.9927], ["S", 0.4089, 0.3691, 0.107], ["Mo", 0.9105, 0.033, 0.0496], ["S", 0.5746, 0.7027, 0.9933], ["S", 0.5739, 0.6978, 0.1048], ["Mo", 0.7261, 0.1994, 0.0493], ["S", 0.4136, 0.8744, 0.9947], ["S", 0.4086, 0.8706, 0.107], ["Mo", 0.9082, 0.5364, 0.0486], ["S", 0.5702, 0.2049, 0.9903], ["S", 0.5715, 0.2056, 0.11], ["Mo", 0.0728, 0.8713, 0.0493], ["S", 0.7418, 0.5362, 0.9924], ["S", 0.7449, 0.5377, 0.1059], ["Mo", 0.0855, 0.3769, 0.0484], ["S", 0.7434, 0.0383, 0.9935], ["S", 0.7471, 0.0414, 0.1062], ["O", 0.6254, 0.8954, 0.8754], ["O", 0.1749, 0.1037, 0.5919], ["Sr", 0.7748, 0.7673, 0.8653], ["Sr", 0.7179, 0.902, 0.3089], ["N", 0.601, 0.6708, 0.372], ["La", 0.7233, 0.3258, 0.5351], ["Sr", 0.6092, 0.1871, 0.3119], ["O", 0.124, 0.4028, 0.6624], ["O", 0.987, 0.2741, 0.875], ["O", 0.9839, 0.0375, 0.3281], ["O", 0.857, 0.3954, 0.3589], ["N", 0.1304, 0.7845, 0.6285], ["N", 0.4399, 0.0713, 0.6755], ["La", 0.0951, 0.0142, 0.5088], ["N", 0.787, 0.5178, 0.5791], ["Sr", 0.4177, 0.1622, 0.4632], ["O", 0.0305, 0.5418, 0.813], ["Sr", 0.7645, 0.6804, 0.4929], ["Sr", 0.6246, 0.8671, 0.4303], ["La", 0.4334, 0.0516, 0.8701], ["Sr", 0.4467, 0.4091, 0.5464], ["O", 0.5062, 0.2345, 0.5695], ["N", 0.0855, 0.7613, 0.2197], ["O", 0.1521, 0.175, 0.2125], ["O", 0.6444, 0.2028, 0.8412], ["Sr", 0.8309, 0.4159, 0.8735], ["O", 0.0576, 0.0913, 0.7003], ["O", 0.7303, 0.0514, 0.7421], ["Sr", 0.4054, 0.2417, 0.2201], ["O", 0.7826, 0.9323, 0.6405], ["O", 0.9775, 0.6864, 0.4441], ["Sr", 0.0397, 0.9503, 0.2581], ["O", 0.1795, 0.0443, 0.4185], ["La", 0.1056, 0.127, 0.8861], ["O", 0.846, 0.2332, 0.5845], ["O", 0.6134, 0.4098, 0.4742], ["La", 0.8484, 0.8927, 0.7408], ["N", 0.9992, 0.4018, 0.25], ["La", 0.0085, 0.9117, 0.6364], ["O", 0.0379, 0.8241, 0.752], ["Sr", 0.1489, 0.4881, 0.7465], ["Sr", 0.2477, 0.8433, 0.7117], ["O", 0.177, 0.3752, 0.3758], ["Sr", 0.2282, 0.4416, 0.221], ["O", 0.2298, 0.2805, 0.4929], ["O", 0.4817, 0.8717, 0.5945], ["O", 0.6563, 0.3669, 0.25], ["N", 0.1629, 0.5553, 0.5493], ["Sr", 0.9391, 0.8457, 0.3866], ["Sr", 0.2559, 0.272, 0.66], ["Sr", 0.0614, 0.5168, 0.4188], ["Sr", 0.0403, 0.692, 0.5386], ["O", 0.6567, 0.7487, 0.7873], ["Sr", 0.6932, 0.6805, 0.6114], ["N", 0.3029, 0.7704, 0.8855], ["Sr", 0.9636, 0.2512, 0.321], ["O", 0.7725, 0.8163, 0.2279], ["La", 0.3156, 0.8484, 0.2667], ["Sr", 0.9638, 0.5081, 0.6356], ["O", 0.4428, 0.3257, 0.7418], ["Sr", 0.8917, 0.1864, 0.6718], ["Sr", 0.2878, 0.2069, 0.3426], ["Sr", 0.4627, 0.406, 0.8335], ["Sr", 0.8008, 0.1012, 0.8271], ["O", 0.3678, 0.7029, 0.7134], ["Sr", 0.8384, 0.5697, 0.7566], ["O", 0.3673, 0.9552, 0.794], ["Sr", 0.5877, 0.183, 0.7519], ["Sr", 0.4623, 0.7812, 0.803], ["Sr", 0.693, 0.4896, 0.3891], ["O", 0.7294, 0.539, 0.839], ["N", 0.1886, 0.7233, 0.3292], ["O", 0.4582, 0.4896, 0.6322], ["La", 0.3602, 0.0032, 0.5959], ["O", 0.749, 0.6693, 0.6952], ["Sr", 0.3188, 0.6188, 0.6233], ["Sr", 0.3459, 0.593, 0.3347], ["O", 0.2457, 0.9235, 0.5096], ["Sr", 0.3867, 0.5082, 0.4429], ["Sr", 0.5694, 0.9196, 0.6767], ["O", 0.6448, 0.0445, 0.2494], ["O", 0.3068, 0.1483, 0.847], ["O", 0.3236, 0.5206, 0.8042], ["N", 0.5473, 0.6735, 0.5151], ["O", 0.3312, 0.6906, 0.4279], ["O", 0.576, 0.036, 0.4819], ["Sr", 0.6248, 0.5682, 0.2717], ["Sr", 0.7162, 0.9738, 0.5556], ["Sr", 0.2342, 0.8482, 0.4111], ["O", 0.2846, 0.3624, 0.8957], ["O", 0.4198, 0.7024, 0.2508], ["Sr", 0.5084, 0.568, 0.7259], ["Sr", 0.5978, 0.3483, 0.6537], ["La", 0.063, 0.3286, 0.5409], ["O", 0.5104, 0.2386, 0.3816], ["O", 0.7225, 0.0621, 0.365], ["Sr", 0.7215, 0.2127, 0.4232], ["Sr", 0.1145, 0.7864, 0.8303], ["La", 0.9598, 0.5648, 0.2941], ["Sr", 0.381, 0.7761, 0.5125], ["La", 0.1857, 0.4839, 0.8738], ["O", 0.8026, 0.3759, 0.7022], ["O", 0.8698, 0.9366, 0.4595], ["N", 0.0275, 0.8715, 0.8994], ["O", 0.9674, 0.0143, 0.8173], ["Sr", 0.7805, 0.2733, 0.2047], ["O", 0.9384, 0.3066, 0.4697], ["Sr", 0.034, 0.17, 0.4236], ["Sr", 0.2177, 0.0935, 0.7651], ["O", 0.3758, 0.3968, 0.2757], ["O", 0.837, 0.6714, 0.3205], ["Sr", 0.5878, 0.86, 0.195], ["O", 0.9175, 0.8443, 0.5569], ["O", 0.3227, 0.0631, 0.2794], ["H", 0.1081, 0.82, 0.1886], ["H", 0.8087, 0.7963, 0.1988], ["H", 0.1035, 0.1542, 0.1817], ["H", 0.0525, 0.6646, 0.2044], ["H", 0.0636, 0.8325, 0.926], ["H", 0.3909, 0.7813, 0.9023], ["H", 0.2397, 0.7593, 0.9144], ["H", 0.6251, 0.9141, 0.9096]]}, "definitions": "The barrier for holes is the channel's valence edge less the insulator's, and that for electrons is the insulator's conduction edge less the channel's. By our own rule, the glass's valence edge passes over one filled level for every 20 anions, which in oxides usually puts it 0.2 to 0.7 eV under the highest, and with nitrogen can put it further. Its conduction edge passes over up to as many empty levels that are spread over fewer than ten atoms.", "notes_on_the_results": {"caveats": ["Half or more of this design's stacks partly crystallised, so its mean barriers aren't those of a wholly amorphous insulator."], "why_null": "Most of this design's stacks have no gap, so charge can cross their interfaces and pin the line-up. The mean barriers are left null, as are those of each stack with no gap."}, "run_times": ["r²SCAN and HSE06 on the channel in our DFT code, 2 runs (3 to 12 atoms): 8 to 30 s each on 16 vCPUs (AMD EPYC, Intel Xeon).", "melt, quench and vibrations of the glass with PET-MAD, 6 runs (100 atoms): 963 to 1,903 s each on 4 vCPUs (AMD EPYC, Intel Xeon).", "r²SCAN relaxation of the glass in our DFT code, 6 runs (100 atoms): 380 to 931 s each on 16 vCPUs (AMD EPYC, Intel Xeon).", "levels of the glass in our DFT code, once with HSE06 and twice with dielectric-dependent PBE0, 6 runs (100 atoms): 345 to 885 s each on 16 vCPUs (AMD EPYC, Intel Xeon).", "melt and quench of the film with PET-MAD, 16 runs (122 atoms): 843 to 2,478 s each on 4 vCPUs (AMD EPYC, Intel Xeon).", "relaxation of the sheet on the film with PET-MAD and D3, 16 runs (158 atoms): 174 to 564 s each on 4 vCPUs (AMD EPYC, Intel Xeon).", "r²SCAN+rVV10 relaxation of the stack in our DFT code, 16 runs (158 atoms): 90 to 187 s each on 16 vCPUs (AMD EPYC, Intel Xeon)."]}